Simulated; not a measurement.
{"formula": "Y3FeGa3Ge2", "space_group": "P-62m", "property": "Bader charges", "method": {"name": "r²SCAN, with Bader's analysis of the density", "program": "our DFT code", "known_error": "In our tests on over 100 crystals, our DFT code's and VASP's mean charges of an element differed by 0.01 e in the median, and by about 0.3 e at most, in perchlorates, where our DFT code's match a calculation with all the electrons."}, "notes": ["A Bader charge is not an oxidation state: in a salt it's usually smaller, and in an alloy it also counts how the atoms share the space.", "Our own script averages the atoms' charges, and gives any maximum of the density on a bond between two like atoms of a non-metal or metalloid to those atoms.", "Electrons between the atoms, as in an electride, count as an atom's unless the density has a maximum there.", "The remaining notes are on the crystal's structure and ground state.", "r²SCAN puts the magnetic metals Cr, Fe and Co too low in energy beside many of their compounds, so one that has been made can seem unstable, most of all where that element is among its competing phases.", "r²SCAN can give a metal moments that are too large, or that the real one lacks, and can choose the wrong order."], "structure": {"cell": {"a": 6.99, "c": 4.133}, "sites": [["Y", "3f", 0.4054, 0, 0], ["Fe", "1a", 0, 0, 0], ["Ga", "3g", 0.7743, 0, 0.5], ["Ge", "2d", "1/3", "2/3", 0.5]], "relaxed_in": "r²SCAN", "starting_structure": "a calculated one from the Alexandria database"}, "values": {"mean_charges_e": {"Y": 1.6, "Fe": -0.59, "Ga": -0.35, "Ge": -1.58}, "mean_basin_volumes_Å3": {"Y": 15.8, "Fe": 16.9, "Ga": 19.2, "Ge": 26.5}}, "ground_state": {"method": "r²SCAN", "program": "our DFT code", "energy_above_hull_meV_per_atom": 60, "magnetic_order": "antiferromagnetic"}, "notes_on_the_results": {"notes": ["The remaining notes are on the crystal's structure and ground state.", "Against the structure on which the magnetic orders were first compared, the lowest one's relaxation shifts atoms by up to 0.04 Å."]}, "run_times": {"this_property": ["Our DFT code, r²SCAN single point with Bader charges (18 atoms, 135 k-points, spin-polarised): 1.7 min on 4 vCPUs (AMD EPYC)."]}}